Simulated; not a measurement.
{"formula": "CH5MnO4P", "space_group": "Pnma", "property": "spontaneous polarisation and its reversal", "method": {"name": "the symmetry of the structure as r²SCAN+rVV10 relaxed it, within 0.03 Å", "program": "dft", "known_error": "A shallow polar well can be lost in this method, as that of SbSI, a real ferroelectric, was in our tests."}, "notes": ["The remaining notes are on the crystal's structure and ground state.", "Without a U, the gap in r²SCAN+rVV10 of a compound with moments on an open d shell can be several times too narrow.", "r²SCAN+rVV10 can choose the wrong magnetic order, or give one to a crystal that really has none."], "values": {"spontaneous_polarisation_μC_per_cm2": 0}, "structure": {"cell": {"a": 16.972, "b": 5.778, "c": 4.82}, "sites": [["Mn", "4c", 0.2359, 0.25, 0.1777], ["H", "4c", 0.4645, 0.25, 0.0321], ["H", "8d", 0.018, 0.5969, 0.2178], ["H", "8d", 0.1472, 0.116, 0.7302], ["C", "4c", 0.4547, 0.25, 0.8084], ["P", "4c", 0.3513, 0.25, 0.7391], ["O", "4c", 0.1443, 0.25, 0.8525], ["O", "4c", 0.3381, 0.25, 0.4285], ["O", "8d", 0.186, 0.5362, 0.3839]], "relaxed_in": "r²SCAN+rVV10", "starting_structure": "a calculated one from the Materials Project"}, "ground_state": {"method": "r²SCAN+rVV10", "program": "dft", "energy_above_hull_meV_per_atom": 40, "magnetic_order": "antiferromagnetic"}, "notes_on_the_results": {"notes": ["The polar starting structure relaxes into one that isn't polar, and so has nothing to reverse.", "The remaining notes are on the crystal's structure and ground state.", "The crystal's relaxation began in space group Pna2_1 with 48 atoms in the primitive cell, and ended within 0.03 Å of the higher symmetry of space group Pnma."]}}